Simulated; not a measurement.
{"formula": "In9Ga2Sn", "space_group": "P4/mmm", "property": "orbital make-up of the electronic states", "method": {"name": "r²SCAN, with Löwdin's projections of the states", "program": "our DFT code", "known_error": "In our tests on 61 crystals, our DFT code and VASP agreed within 0.05 eV on a centre and 1 point on a share nine times in ten, but another choice of orbitals often changes a share by 10 to 60% of itself, and typically moves a centre by 0.1 eV, or by 0.3 for an early metal's d and 0.7 for a metal's p."}, "notes": ["Our DFT code projects the states on free atoms' orbitals, made orthogonal by Löwdin's method, and our own script averages over energy, so counts and shares are approximate.", "A shell's centre is the mean energy of the middle 80% of its filled states, over all its element's atoms, and its marks are the means around their 10% and 90% points. Its count includes its share of the bonds, so a formally empty shell has one too.", "Energies are from the Fermi level, and states are counted down to −17 eV. A shell may have gaps between its marks, so its centre is a mean and needn't be a level. Weight in a distant band can pull a mark far out, and the centre too.", "Densities of states are of both spins, and are converged to about 5%, except beside narrow peaks and in dips. Those at the Fermi level are averaged over about 0.1 eV, so beside a steep edge they take in its tail.", "The rest of the states lies in shells that aren't named, such as most elements' outer s, or in no orbital, as between the atoms.", "These states are calculated without spin–orbit coupling, which would split In 5p and Sn 5p.", "The remaining notes are on the crystal's structure and ground state.", "r²SCAN puts grey tin, the reference for Sn, about 0.1 eV per atom too far below white tin, the metal (against the real difference in Mehl et al., arXiv:2010.07168). So a metal's formation energy can be about 0.1 eV too high for each Sn atom, as our fit to measured intermetallics also finds, with a wide scatter. That changes its energy above the hull only where elemental Sn is a competing phase."], "values": {"filled_shells": {"In 5s": {"electrons_per_atom": 1.3, "centre_eV": -4.56, "lower_mark_eV": -8.6, "upper_mark_eV": -1.0}, "In 5p": {"electrons_per_atom": 1.7, "centre_eV": -3.86, "lower_mark_eV": -8.4, "upper_mark_eV": -0.7}, "Ga 4s": {"electrons_per_atom": 1.4, "centre_eV": -4.92, "lower_mark_eV": -8.7, "upper_mark_eV": -1.3}, "Ga 4p": {"electrons_per_atom": 1.7, "centre_eV": -3.5, "lower_mark_eV": -7.9, "upper_mark_eV": -0.6}, "Sn 5s": {"electrons_per_atom": 1.6, "centre_eV": -6.5, "lower_mark_eV": -9.5, "upper_mark_eV": -2.0}, "Sn 5p": {"electrons_per_atom": 2.3, "centre_eV": -3.08, "lower_mark_eV": -7.1, "upper_mark_eV": -0.6}}, "states_at_the_fermi_level_per_eV_per_atom": 0.43, "mean_states_per_eV_per_atom_in_ranges_from_the_fermi_level": {"−1.5 to 0 eV": 0.43, "−0.3 to 0 eV": 0.4, "0 to 0.3 eV": 0.47, "0 to 1.5 eV": 0.46}, "shares_at_the_fermi_level_percent": {"In 5p": 46, "In 5s": 24, "Ga 4p": 12, "Sn 5p": 8, "Ga 4s": 5, "Sn 5s": 2, "the rest": 3}, "states_at_the_fermi_level_per_eV_per_atom_of_its_element": {"In 5s": 0.14, "In 5p": 0.26, "Ga 4s": 0.12, "Ga 4p": 0.32, "Sn 5s": 0.096, "Sn 5p": 0.42}}, "structure": {"cell": {"a": 4.519, "c": 14.726}, "sites": [["In", "1a", 0, 0, 0], ["In", "2e", 0, 0.5, 0.5], ["In", "2g", 0, 0, 0.3381], ["In", "4i", 0, 0.5, 0.176], ["Ga", "2h", 0.5, 0.5, 0.3406], ["Sn", "1c", 0.5, 0.5, 0]], "relaxed_in": "r²SCAN", "starting_structure": "a calculated one from the Alexandria database"}, "ground_state": {"method": "r²SCAN", "program": "our DFT code", "energy_above_hull_meV_per_atom": 75, "magnetic_order": "none"}, "notes_on_the_results": {"notes": ["Within 1.5 eV of the Fermi level the density of states, per eV and atom and averaged over about 0.1 eV, is highest (0.50) at +0.70 eV. Within 1.5 eV of the Fermi level it is lowest (0.37) at −0.30 eV.", "The remaining notes are on the crystal's structure and ground state.", "The crystal's relaxation began in space group P2/m with 12 atoms in the primitive cell, and ended within 0.03 Å of the higher symmetry of space group P4/mmm."]}, "run_times": {"this_property": ["Our DFT code, r²SCAN single point with density of states (12 atoms, 192 k-points, 1,125-point k-mesh for the density of states): 1.7 min on 16 vCPUs (Intel Xeon)."]}}